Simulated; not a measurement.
{"material": "amorphous Ga₀.₇Al₀.₃O₀.₉₁N₀.₃₉ on InAlAs₂", "family": "amorphous insulators on silicon, germanium and other cubic channels", "design": {"channel": "InAlAs2", "host": "Ga", "guest": "Al", "share": 0.3, "nitrogen": 0.3}, "what": "one periodic stack of amorphous Ga₀.₇Al₀.₃O₀.₉₁N₀.₃₉ and InAlAs₂(001), with two interfaces", "formula": "Al47Ga54In24As40N33O78", "method": "A stack is periodic, with two abrupt interfaces on InAlAs₂(001), and has no native oxide, interlayer, hydrogen or fixed charge. Both of the channel's faces end in Al and In. The insulator has just enough extra anions to take the electrons of the faces' cut bonds. The channel is an unstrained, ordered cell of eight atoms, and not a random alloy. The insulator was melted and quenched between the faces by the learned potential PET-MAD, with every mass set to 25 u, under restraints that keep the channel whole, its back bonds free of anions, the anions apart and the film unpolarised. Then r²SCAN relaxed it for up to about eight steps at one k-point, with the channel's inner planes held, and lined up the two sides by the potentials at their atoms. The insulator's edges are medians over 6 cells of the glass alone, which PET-MAD quenched and r²SCAN relaxed. They are from PBE0 with 1/ε∞ of exact exchange, in one snapshot of PET-MAD's zero-point and 300 K vibrations. The channel's edges are HSE06's at r²SCAN's lattice, with the valence edge raised as spin–orbit coupling raises r²SCAN's. The code is our DFT code, but for the channel's lattice and spin–orbit shift and the glass's ε∞, which are VASP's.", "check_against_measurements": {"summary": "This method failed its check, against internal photoemission from one group on 12 channels and photoemission from seven groups on silicon. Between channels, a change in the insulator's conduction edge over the channel's valence edge was 0.68 eV off (root mean square), where 0.5 was allowed and predicting no change gives 0.70. A change of insulator was 0.69 eV off for electrons, against 0.64, and 0.87 for holes, against 0.92. Without silica, both were about twice as far off as predicting no change. Against internal photoemission, the conduction edges of insulators other than silica lay 0.5 eV too low on silicon, on average, and 0.5 eV too high on germanium. Barriers for holes were 0.7 eV too high on average, and Al₂O₃'s and HfO₂'s on silicon 0.9 to 2.3 eV too high. Nine of the alloy channels weren't compared, SiGe among them. The channel's gap, which the barrier for electrons subtracts, is unchecked, as are the density, the permittivity and the bonds.", "properties": {}}, "caveats": ["The potential feels no long-range field, and it sets where the ions near the interface end up, and so the interface's dipole. Melting eight pairs again in r²SCAN moved their mean barriers by up to 0.7 eV, and the standard errors leave that out.", "A stack has a gap if r²SCAN gives it over 0.3 eV at its one k-point. The others are averaged in, and the mean is unsound if they are the majority.", "By our own rule, a cell is partly crystallised if its cations' strongest Bragg peak is over half a perfect crystal's. Glassy ones have 0.15 to 0.4 of it, and some lie between.", "The hybrid's gaps of these glasses can miss those of real films by about 2 eV either way. Silica's is 9.9 eV against a measured 8.9 (Afanas'ev and Stesmans, 2000)."], "this_stack": {"electron_barrier_ev": -0.098, "hole_barrier_ev": 2.767, "r2scan_gap_at_one_k_point_ev": 1.036}, "mean_of_all_stacks": {"electron_barrier_ev": 0.018, "hole_barrier_ev": 2.652, "percent_with_a_gap": 100.0}, "partly_crystallised": false, "strongest_bragg_peak_of_the_cations": 0.19, "mean_atom_of_the_channel_faces": {"bonds_to_insulator_anions": 2.0, "bonds_to_insulator_cations": 0.375, "bonds_along_the_face": 0.0, "share_with_under_four_bonds": 0.062}, "largest_force_left_ev_angstrom": 0.062, "quench_ps": 13.8, "structure_from_learned_potential": {"lattice_angstrom": [[11.771, 0.0, 0.0], [0.0, 11.771, 0.0], [0.0, 0.0, 34.577]], "sites_fractional": [["Al", 0.9961, 0.0153, 0.4358], ["In", 0.266, 0.2881, 0.4147], ["Al", 0.0157, 0.5358, 0.4275], ["In", 0.2365, 0.7296, 0.4143], ["Al", 0.5048, 0.0021, 0.4243], ["In", 0.7232, 0.2239, 0.4316], ["Al", 0.5004, 0.4718, 0.4395], ["In", 0.6949, 0.7135, 0.4203], ["As", 0.1008, 0.3891, 0.3814], ["As", 0.3861, 0.128, 0.3827], ["As", 0.1071, 0.8869, 0.3859], ["As", 0.4044, 0.6238, 0.3836], ["As", 0.6057, 0.3647, 0.3868], ["As", 0.8856, 0.1332, 0.3876], ["As", 0.6106, 0.8785, 0.3782], ["As", 0.8752, 0.6291, 0.3848], ["Al", 0.9961, 0.2517, 0.3413], ["In", 0.2475, 0.9987, 0.3415], ["Al", 0.9971, 0.7552, 0.3423], ["In", 0.2561, 0.5074, 0.3412], ["Al", 0.5009, 0.2502, 0.34], ["In", 0.7581, 0.0044, 0.3419], ["Al", 0.4977, 0.7514, 0.3386], ["In", 0.7446, 0.4917, 0.3428], ["As", 0.1142, 0.125, 0.2979], ["As", 0.3858, 0.375, 0.2979], ["As", 0.1142, 0.625, 0.2979], ["As", 0.3858, 0.875, 0.2979], ["As", 0.6142, 0.125, 0.2979], ["As", 0.8858, 0.375, 0.2979], ["As", 0.6142, 0.625, 0.2979], ["As", 0.8858, 0.875, 0.2979], ["Al", 0.0, 0.0, 0.2553], ["In", 0.25, 0.25, 0.2553], ["Al", 0.0, 0.5, 0.2553], ["In", 0.25, 0.75, 0.2553], ["Al", 0.5, 0.0, 0.2553], ["In", 0.75, 0.25, 0.2553], ["Al", 0.5, 0.5, 0.2553], ["In", 0.75, 0.75, 0.2553], ["As", 0.1142, 0.375, 0.2128], ["As", 0.3858, 0.125, 0.2128], ["As", 0.1142, 0.875, 0.2128], ["As", 0.3858, 0.625, 0.2128], ["As", 0.6142, 0.375, 0.2128], ["As", 0.8858, 0.125, 0.2128], ["As", 0.6142, 0.875, 0.2128], ["As", 0.8858, 0.625, 0.2128], ["Al", 0.0, 0.25, 0.1702], ["In", 0.25, 0.0, 0.1702], ["Al", 0.0, 0.75, 0.1702], ["In", 0.25, 0.5, 0.1702], ["Al", 0.5, 0.25, 0.1702], ["In", 0.75, 0.0, 0.1702], ["Al", 0.5, 0.75, 0.1702], ["In", 0.75, 0.5, 0.1702], ["As", 0.1142, 0.125, 0.1277], ["As", 0.3858, 0.375, 0.1277], ["As", 0.1142, 0.625, 0.1277], ["As", 0.3858, 0.875, 0.1277], ["As", 0.6142, 0.125, 0.1277], ["As", 0.8858, 0.375, 0.1277], ["As", 0.6142, 0.625, 0.1277], ["As", 0.8858, 0.875, 0.1277], ["Al", 0.0095, 0.989, 0.0863], ["In", 0.2585, 0.2437, 0.0823], ["Al", 0.0042, 0.4995, 0.0851], ["In", 0.2596, 0.7473, 0.0828], ["Al", 0.4988, 0.9968, 0.0813], ["In", 0.7618, 0.2371, 0.0864], ["Al", 0.5089, 0.4917, 0.0887], ["In", 0.7582, 0.7494, 0.0812], ["As", 0.1066, 0.3656, 0.042], ["As", 0.3986, 0.1286, 0.0343], ["As", 0.1356, 0.8916, 0.0419], ["As", 0.4044, 0.6089, 0.0448], ["As", 0.6229, 0.3669, 0.0492], ["As", 0.8886, 0.1006, 0.0437], ["As", 0.6121, 0.8666, 0.0356], ["As", 0.9175, 0.634, 0.0386], ["Al", 0.9981, 0.22, 0.0004], ["In", 0.2297, 0.0435, 0.9905], ["Al", 0.076, 0.7486, 0.9946], ["In", 0.2564, 0.488, 0.0059], ["Al", 0.5444, 0.2469, 0.9957], ["In", 0.741, 0.0078, 0.9943], ["Al", 0.5378, 0.6954, 0.9968], ["In", 0.7613, 0.4988, 0.0146], ["O", 0.4931, 0.9684, 0.7847], ["O", 0.7828, 0.888, 0.5803], ["N", 0.4485, 0.1487, 0.9061], ["O", 0.8931, 0.7792, 0.5156], ["O", 0.8048, 0.9269, 0.6605], ["Ga", 0.5993, 0.046, 0.5087], ["O", 0.0647, 0.6342, 0.5357], ["O", 0.3339, 0.2634, 0.8302], ["N", 0.1231, 0.8472, 0.8625], ["O", 0.4884, 0.5097, 0.8214], ["Ga", 0.7994, 0.5115, 0.8178], ["O", 0.4347, 0.7545, 0.7531], ["O", 0.1276, 0.3851, 0.7069], ["Al", 0.8802, 0.2755, 0.6691], ["Al", 0.5882, 0.0407, 0.7519], ["Ga", 0.2733, 0.4349, 0.566], ["Ga", 0.7558, 0.0475, 0.8207], ["O", 0.6215, 0.3805, 0.5637], ["Ga", 0.9276, 0.6273, 0.5053], ["Ga", 0.6429, 0.2851, 0.7929], ["O", 0.8769, 0.8076, 0.8721], ["O", 0.4697, 0.7091, 0.5113], ["Al", 0.0554, 0.2473, 0.926], ["Al", 0.2179, 0.9455, 0.8337], ["O", 0.9097, 0.2399, 0.9607], ["Ga", 0.1614, 0.6407, 0.6733], ["Ga", 0.9735, 0.8542, 0.5523], ["O", 0.5714, 0.5219, 0.9126], ["Ga", 0.5157, 0.8612, 0.6409], ["Al", 0.5099, 0.7724, 0.5569], ["Ga", 0.5928, 0.1813, 0.8856], ["N", 0.1913, 0.6913, 0.7239], ["Ga", 0.7798, 0.7486, 0.776], ["O", 0.5964, 0.0813, 0.4551], ["N", 0.5024, 0.348, 0.7758], ["O", 0.7533, 0.4182, 0.9583], ["Al", 0.3729, 0.8829, 0.7661], ["O", 0.3826, 0.5319, 0.5866], ["Ga", 0.0245, 0.1706, 0.8342], ["N", 0.7787, 0.667, 0.6322], ["O", 0.7887, 0.5645, 0.5214], ["O", 0.4132, 0.389, 0.8819], ["Ga", 0.631, 0.6363, 0.5035], ["N", 0.802, 0.4181, 0.669], ["Ga", 0.4776, 0.1271, 0.6387], ["O", 0.1982, 0.6642, 0.9877], ["Al", 0.5056, 0.764, 0.9096], ["Al", 0.4533, 0.3603, 0.829], ["N", 0.7244, 0.4346, 0.7769], ["O", 0.7257, 0.2243, 0.9048], ["N", 0.3247, 0.5969, 0.6672], ["O", 0.1969, 0.2611, 0.6508], ["Al", 0.341, 0.382, 0.4909], ["Al", 0.1644, 0.1676, 0.4986], ["O", 0.0364, 0.404, 0.9321], ["N", 0.5732, 0.006, 0.6385], ["N", 0.3572, 0.9606, 0.8568], ["Ga", 0.9962, 0.7762, 0.8357], ["Ga", 0.2519, 0.2873, 0.7015], ["Ga", 0.229, 0.2171, 0.7942], ["Ga", 0.7941, 0.8785, 0.4855], ["N", 0.107, 0.6479, 0.8138], ["Ga", 0.6348, 0.6417, 0.653], ["O", 0.4992, 0.1278, 0.7238], ["Ga", 0.1, 0.391, 0.6477], ["N", 0.5697, 0.4967, 0.6418], ["O", 0.7843, 0.1664, 0.6701], ["Al", 0.8123, 0.0219, 0.5601], ["N", 0.1217, 0.536, 0.8787], ["O", 0.5806, 0.253, 0.6307], ["O", 0.5344, 0.9094, 0.529], ["O", 0.4483, 0.7123, 0.9557], ["Al", 0.6502, 0.3669, 0.6573], ["Al", 0.7745, 0.6917, 0.8689], ["O", 0.7905, 0.8991, 0.7979], ["O", 0.5182, 0.9104, 0.9206], ["Ga", 0.4961, 0.9853, 0.8383], ["N", 0.6935, 0.1372, 0.776], ["O", 0.3686, 0.1455, 0.5989], ["N", 0.7392, 0.3077, 0.4841], ["Ga", 0.1419, 0.7461, 0.7709], ["O", 0.631, 0.3361, 0.7066], ["Ga", 0.834, 0.8178, 0.6238], ["O", 0.8934, 0.3407, 0.5495], ["O", 0.657, 0.6191, 0.9799], ["Ga", 0.6314, 0.2263, 0.58], ["O", 0.6734, 0.1787, 0.9812], ["Al", 0.5144, 0.8285, 0.4849], ["O", 0.3476, 0.1074, 0.669], ["Al", 0.7667, 0.2675, 0.9494], ["O", 0.5833, 0.2821, 0.8428], ["O", 0.2504, 0.7302, 0.9103], ["Ga", 0.8464, 0.1535, 0.7542], ["Ga", 0.6703, 0.9241, 0.9024], ["O", 0.2455, 0.2701, 0.4758], ["Al", 0.3029, 0.6591, 0.9498], ["O", 0.8323, 0.7733, 0.7275], ["N", 0.9093, 0.0963, 0.805], ["O", 0.6039, 0.5756, 0.4536], ["O", 0.0158, 0.845, 0.7858], ["Ga", 0.4389, 0.4911, 0.6763], ["N", 0.0276, 0.8087, 0.9498], ["Al", 0.3528, 0.0816, 0.7187], ["O", 0.7509, 0.126, 0.5901], ["O", 0.2615, 0.0797, 0.5267], ["Ga", 0.2418, 0.1249, 0.6304], ["N", 0.175, 0.6996, 0.6177], ["Ga", 0.1843, 0.6833, 0.8639], ["Ga", 0.0421, 0.333, 0.7485], ["N", 0.6695, 0.7825, 0.4773], ["O", 0.9179, 0.5546, 0.5917], ["O", 0.1105, 0.1749, 0.9713], ["Al", 0.7048, 0.5459, 0.9364], ["O", 0.6894, 0.5759, 0.8506], ["O", 0.4357, 0.9016, 0.4518], ["Ga", 0.3491, 0.664, 0.7194], ["Ga", 0.0759, 0.5912, 0.588], ["O", 0.9845, 0.8176, 0.6065], ["Ga", 0.7224, 0.0557, 0.641], ["Ga", 0.0765, 0.4843, 0.8268], ["Al", 0.9227, 0.9553, 0.7796], ["Ga", 0.124, 0.0399, 0.5582], ["O", 0.2043, 0.2853, 0.9079], ["O", 0.1015, 0.201, 0.5479], ["N", 0.9703, 0.4926, 0.4775], ["Ga", 0.578, 0.77, 0.7298], ["O", 0.3978, 0.3421, 0.6889], ["N", 0.1333, 0.4343, 0.5925], ["N", 0.1271, 0.6306, 0.446], ["O", 0.848, 0.6709, 0.8163], ["O", 0.8929, 0.9229, 0.45], ["Ga", 0.6051, 0.3201, 0.5109], ["N", 0.3123, 0.5015, 0.9462], ["N", 0.5553, 0.7513, 0.6775], ["N", 0.255, 0.965, 0.9387], ["Ga", 0.1919, 0.4421, 0.9154], ["O", 0.9604, 0.0136, 0.5537], ["N", 0.0916, 0.3249, 0.8003], ["Al", 0.5424, 0.5731, 0.8632], ["Ga", 0.7725, 0.6094, 0.5749], ["Ga", 0.4923, 0.2866, 0.7282], ["O", 0.6442, 0.6725, 0.7658], ["O", 0.0785, 0.0931, 0.4674], ["N", 0.5445, 0.1746, 0.5356], ["O", 0.6507, 0.9222, 0.7288], ["N", 0.2672, 0.1894, 0.7428], ["Ga", 0.5581, 0.5107, 0.7713], ["N", 0.4329, 0.7887, 0.6021], ["O", 0.0028, 0.1881, 0.8841], ["Ga", 0.0216, 0.3179, 0.5744], ["Ga", 0.1492, 0.8642, 0.9178], ["Ga", 0.9634, 0.5146, 0.9004], ["Ga", 0.7737, 0.395, 0.7258], ["O", 0.8843, 0.0084, 0.7332], ["Ga", 0.3394, 0.6676, 0.6172], ["Ga", 0.3819, 0.0023, 0.9096], ["O", 0.0359, 0.5398, 0.6608], ["O", 0.1323, 0.8768, 0.5535], ["N", 0.8377, 0.6182, 0.9145], ["Ga", 0.3389, 0.2431, 0.8856], ["O", 0.6577, 0.7649, 0.8932], ["O", 0.3513, 0.3202, 0.5415], ["O", 0.2472, 0.8602, 0.7915], ["O", 0.4694, 0.5486, 0.7271], ["Ga", 0.5405, 0.5066, 0.585], ["O", 0.4524, 0.6847, 0.8726], ["O", 0.3436, 0.9404, 0.7224], ["O", 0.1598, 0.0034, 0.6125], ["N", 0.9026, 0.2832, 0.7266], ["O", 0.4911, 0.3446, 0.9649], ["Al", 0.1347, 0.8468, 0.6043], ["Al", 0.4514, 0.4361, 0.9291], ["Ga", 0.8902, 0.7884, 0.9271], ["O", 0.4947, 0.4045, 0.4884], ["N", 0.6158, 0.638, 0.562], ["Ga", 0.1375, 0.5608, 0.4928], ["Ga", 0.8583, 0.3957, 0.5021], ["O", 0.3538, 0.4289, 0.44], ["O", 0.2568, 0.49, 0.5145], ["O", 0.7796, 0.915, 0.941], ["O", 0.7527, 0.0114, 0.5138], ["Al", 0.7941, 0.9062, 0.7107], ["N", 0.6431, 0.0253, 0.8593], ["Ga", 0.8812, 0.5429, 0.6456], ["O", 0.9794, 0.2959, 0.6313], ["O", 0.1609, 0.0885, 0.8205], ["O", 0.9219, 0.4641, 0.8467], ["Ga", 0.3818, 0.1667, 0.5466]]}, "structure_after_r2scan": {"lattice_angstrom": [[11.771, 0.0, 0.0], [0.0, 11.771, 0.0], [0.0, 0.0, 34.577]], "sites_fractional": [["Al", 0.9921, 0.0082, 0.4358], ["In", 0.2604, 0.2838, 0.4149], ["Al", 0.0117, 0.5323, 0.4279], ["In", 0.2333, 0.7276, 0.4159], ["Al", 0.5022, 0.9979, 0.4234], ["In", 0.7181, 0.218, 0.4309], ["Al", 0.4934, 0.4667, 0.4392], ["In", 0.6885, 0.707, 0.4197], ["As", 0.0983, 0.3876, 0.3817], ["As", 0.3827, 0.1265, 0.383], ["As", 0.1049, 0.8833, 0.3863], ["As", 0.4014, 0.6239, 0.3845], ["As", 0.602, 0.3607, 0.3869], ["As", 0.8855, 0.1324, 0.3884], ["As", 0.6109, 0.8761, 0.378], ["As", 0.8719, 0.6274, 0.3853], ["Al", 0.995, 0.2503, 0.3411], ["In", 0.2453, 0.9959, 0.3415], ["Al", 0.995, 0.753, 0.3422], ["In", 0.255, 0.5061, 0.3415], ["Al", 0.4979, 0.2475, 0.3398], ["In", 0.7585, 0.0043, 0.342], ["Al", 0.4956, 0.7498, 0.3387], ["In", 0.7428, 0.4893, 0.3429], ["As", 0.1142, 0.125, 0.2979], ["As", 0.3858, 0.375, 0.2979], ["As", 0.1142, 0.625, 0.2979], ["As", 0.3858, 0.875, 0.2979], ["As", 0.6142, 0.125, 0.2979], ["As", 0.8858, 0.375, 0.2979], ["As", 0.6142, 0.625, 0.2979], ["As", 0.8858, 0.875, 0.2979], ["Al", 0.0, 0.0, 0.2553], ["In", 0.25, 0.25, 0.2553], ["Al", 0.0, 0.5, 0.2553], ["In", 0.25, 0.75, 0.2553], ["Al", 0.5, 0.0, 0.2553], ["In", 0.75, 0.25, 0.2553], ["Al", 0.5, 0.5, 0.2553], ["In", 0.75, 0.75, 0.2553], ["As", 0.1142, 0.375, 0.2128], ["As", 0.3858, 0.125, 0.2128], ["As", 0.1142, 0.875, 0.2128], ["As", 0.3858, 0.625, 0.2128], ["As", 0.6142, 0.375, 0.2128], ["As", 0.8858, 0.125, 0.2128], ["As", 0.6142, 0.875, 0.2128], ["As", 0.8858, 0.625, 0.2128], ["Al", 0.0, 0.25, 0.1702], ["In", 0.25, 0.0, 0.1702], ["Al", 0.0, 0.75, 0.1702], ["In", 0.25, 0.5, 0.1702], ["Al", 0.5, 0.25, 0.1702], ["In", 0.75, 0.0, 0.1702], ["Al", 0.5, 0.75, 0.1702], ["In", 0.75, 0.5, 0.1702], ["As", 0.1142, 0.125, 0.1277], ["As", 0.3858, 0.375, 0.1277], ["As", 0.1142, 0.625, 0.1277], ["As", 0.3858, 0.875, 0.1277], ["As", 0.6142, 0.125, 0.1277], ["As", 0.8858, 0.375, 0.1277], ["As", 0.6142, 0.625, 0.1277], ["As", 0.8858, 0.875, 0.1277], ["Al", 0.0068, 0.9912, 0.0859], ["In", 0.2556, 0.2454, 0.0827], ["Al", 0.0019, 0.5007, 0.0849], ["In", 0.2553, 0.7509, 0.0833], ["Al", 0.4961, 0.9979, 0.0812], ["In", 0.7589, 0.2397, 0.0868], ["Al", 0.506, 0.4939, 0.0884], ["In", 0.7542, 0.752, 0.0816], ["As", 0.1007, 0.3636, 0.0418], ["As", 0.3928, 0.1289, 0.0343], ["As", 0.1297, 0.8901, 0.0411], ["As", 0.3978, 0.6114, 0.045], ["As", 0.618, 0.3662, 0.049], ["As", 0.8821, 0.1011, 0.0436], ["As", 0.6063, 0.8654, 0.0354], ["As", 0.9116, 0.6357, 0.0388], ["Al", 0.9905, 0.2194, 0.0001], ["In", 0.222, 0.0433, 0.9904], ["Al", 0.0643, 0.7452, 0.9947], ["In", 0.2495, 0.4889, 0.0071], ["Al", 0.538, 0.2473, 0.9961], ["In", 0.7358, 0.0068, 0.9945], ["Al", 0.5295, 0.6956, 0.9966], ["In", 0.7561, 0.4989, 0.0147], ["O", 0.4811, 0.966, 0.7846], ["O", 0.7636, 0.8836, 0.5818], ["N", 0.4361, 0.1462, 0.9049], ["O", 0.8857, 0.7729, 0.5148], ["O", 0.7979, 0.9204, 0.6604], ["Ga", 0.5937, 0.0405, 0.5088], ["O", 0.056, 0.6324, 0.5367], ["O", 0.3216, 0.2624, 0.8301], ["N", 0.1104, 0.8427, 0.8627], ["O", 0.4783, 0.5061, 0.8209], ["Ga", 0.7872, 0.508, 0.8182], ["O", 0.425, 0.7528, 0.7524], ["O", 0.1145, 0.3811, 0.7068], ["Al", 0.8706, 0.27, 0.6691], ["Al", 0.577, 0.0362, 0.7518], ["Ga", 0.2647, 0.4289, 0.5662], ["Ga", 0.7435, 0.0437, 0.8208], ["O", 0.6139, 0.375, 0.5638], ["Ga", 0.9202, 0.6207, 0.5053], ["Ga", 0.632, 0.2811, 0.7932], ["O", 0.8659, 0.803, 0.8717], ["O", 0.4622, 0.7044, 0.5103], ["Al", 0.043, 0.2454, 0.9261], ["Al", 0.2044, 0.9411, 0.834], ["O", 0.901, 0.2358, 0.9601], ["Ga", 0.1534, 0.6352, 0.6735], ["Ga", 0.9778, 0.842, 0.5489], ["O", 0.5609, 0.5203, 0.9127], ["Ga", 0.5086, 0.857, 0.6401], ["Al", 0.5017, 0.7668, 0.5559], ["Ga", 0.5814, 0.179, 0.8857], ["N", 0.1821, 0.6873, 0.724], ["Ga", 0.7694, 0.7451, 0.7762], ["O", 0.5922, 0.0763, 0.4552], ["N", 0.4916, 0.3437, 0.7755], ["O", 0.7451, 0.416, 0.9583], ["Al", 0.361, 0.8789, 0.7669], ["O", 0.3738, 0.5255, 0.587], ["Ga", 0.0118, 0.1687, 0.8341], ["N", 0.7695, 0.6612, 0.6313], ["O", 0.7817, 0.5583, 0.5213], ["O", 0.4043, 0.3879, 0.8816], ["Ga", 0.6231, 0.6306, 0.503], ["N", 0.7922, 0.4134, 0.669], ["Ga", 0.4687, 0.1226, 0.6392], ["O", 0.188, 0.6627, 0.9877], ["Al", 0.4921, 0.7619, 0.9088], ["Al", 0.4421, 0.3571, 0.829], ["N", 0.7141, 0.4297, 0.777], ["O", 0.7137, 0.2245, 0.9047], ["N", 0.3158, 0.5919, 0.6676], ["O", 0.1881, 0.2563, 0.6513], ["Al", 0.3339, 0.3777, 0.491], ["Al", 0.1583, 0.1618, 0.4989], ["O", 0.0237, 0.4025, 0.9328], ["N", 0.5646, 0.002, 0.6382], ["N", 0.3445, 0.9581, 0.8559], ["Ga", 0.9846, 0.7705, 0.8356], ["Ga", 0.2403, 0.2855, 0.702], ["Ga", 0.2165, 0.2137, 0.7948], ["Ga", 0.7869, 0.8729, 0.4847], ["N", 0.0944, 0.6435, 0.8139], ["Ga", 0.6251, 0.637, 0.6524], ["O", 0.4863, 0.1229, 0.7241], ["Ga", 0.0908, 0.3856, 0.6473], ["N", 0.5605, 0.4917, 0.6417], ["O", 0.7739, 0.1621, 0.6683], ["Al", 0.8053, 0.0112, 0.56], ["N", 0.1077, 0.5357, 0.8796], ["O", 0.5709, 0.2483, 0.6303], ["O", 0.5269, 0.9037, 0.5282], ["O", 0.4388, 0.7111, 0.9555], ["Al", 0.641, 0.3613, 0.6572], ["Al", 0.7617, 0.689, 0.869], ["O", 0.779, 0.8959, 0.7976], ["O", 0.5045, 0.9084, 0.9193], ["Ga", 0.4838, 0.986, 0.8386], ["N", 0.6816, 0.1336, 0.7757], ["O", 0.3598, 0.1415, 0.5992], ["N", 0.733, 0.3031, 0.4837], ["Ga", 0.1305, 0.7411, 0.7712], ["O", 0.6207, 0.3303, 0.7064], ["Ga", 0.826, 0.8119, 0.6228], ["O", 0.8851, 0.3348, 0.5494], ["O", 0.6478, 0.6174, 0.9802], ["Ga", 0.6245, 0.2198, 0.58], ["O", 0.6658, 0.1769, 0.9812], ["Al", 0.5083, 0.8233, 0.4839], ["O", 0.3383, 0.1001, 0.6692], ["Al", 0.7575, 0.2655, 0.9496], ["O", 0.571, 0.2776, 0.8424], ["O", 0.2406, 0.7289, 0.9108], ["Ga", 0.8346, 0.1483, 0.7543], ["Ga", 0.6572, 0.9224, 0.9024], ["O", 0.2401, 0.264, 0.4761], ["Al", 0.2931, 0.6575, 0.9502], ["O", 0.8215, 0.7685, 0.7273], ["N", 0.8973, 0.0931, 0.8048], ["O", 0.5976, 0.5688, 0.4535], ["O", 0.0033, 0.8396, 0.7855], ["Ga", 0.4301, 0.486, 0.6765], ["N", 0.0155, 0.8052, 0.9499], ["Al", 0.3395, 0.0776, 0.7193], ["O", 0.744, 0.1188, 0.5892], ["O", 0.2547, 0.0749, 0.5274], ["Ga", 0.2332, 0.12, 0.6308], ["N", 0.1674, 0.6945, 0.6181], ["Ga", 0.1725, 0.6816, 0.8647], ["Ga", 0.0301, 0.3278, 0.7488], ["N", 0.6628, 0.7762, 0.4769], ["O", 0.9085, 0.5465, 0.5914], ["O", 0.1027, 0.1752, 0.9708], ["Al", 0.6939, 0.5433, 0.937], ["O", 0.6771, 0.5735, 0.8501], ["O", 0.4321, 0.8959, 0.4501], ["Ga", 0.3398, 0.6586, 0.7199], ["Ga", 0.0667, 0.5854, 0.589], ["O", 0.9754, 0.8092, 0.6038], ["Ga", 0.7152, 0.0477, 0.6399], ["Ga", 0.0633, 0.4817, 0.8281], ["Al", 0.9121, 0.9516, 0.7798], ["Ga", 0.1168, 0.0339, 0.5584], ["O", 0.1913, 0.2863, 0.9069], ["O", 0.0924, 0.1942, 0.5484], ["N", 0.9663, 0.4869, 0.478], ["Ga", 0.5684, 0.766, 0.7294], ["O", 0.3867, 0.338, 0.6893], ["N", 0.1244, 0.4282, 0.5925], ["N", 0.1191, 0.6304, 0.4469], ["O", 0.8375, 0.666, 0.8159], ["O", 0.886, 0.918, 0.4494], ["Ga", 0.599, 0.3143, 0.5107], ["N", 0.3022, 0.4995, 0.9464], ["N", 0.5465, 0.7473, 0.677], ["N", 0.2408, 0.9659, 0.9379], ["Ga", 0.1785, 0.4421, 0.9167], ["O", 0.9539, 0.9998, 0.553], ["N", 0.0788, 0.3208, 0.8006], ["Al", 0.5302, 0.5689, 0.8633], ["Ga", 0.763, 0.6032, 0.5744], ["Ga", 0.4823, 0.2811, 0.7282], ["O", 0.6348, 0.6684, 0.7651], ["O", 0.0732, 0.0837, 0.4686], ["N", 0.5379, 0.1691, 0.5356], ["O", 0.6402, 0.9189, 0.7283], ["N", 0.2523, 0.186, 0.7428], ["Ga", 0.548, 0.5054, 0.7714], ["N", 0.4273, 0.7811, 0.6017], ["O", 0.9908, 0.1857, 0.884], ["Ga", 0.0123, 0.312, 0.5747], ["Ga", 0.1368, 0.8612, 0.9183], ["Ga", 0.9498, 0.5128, 0.9013], ["Ga", 0.7624, 0.3885, 0.7261], ["O", 0.8741, 0.0039, 0.733], ["Ga", 0.3317, 0.6617, 0.6175], ["Ga", 0.368, 0.0006, 0.909], ["O", 0.0273, 0.5365, 0.6593], ["O", 0.1326, 0.8707, 0.5536], ["N", 0.8248, 0.6163, 0.9143], ["Ga", 0.3269, 0.2437, 0.886], ["O", 0.6444, 0.7642, 0.8919], ["O", 0.3441, 0.3153, 0.5418], ["O", 0.2354, 0.8534, 0.7921], ["O", 0.4607, 0.5445, 0.727], ["Ga", 0.5316, 0.5004, 0.5848], ["O", 0.4399, 0.6805, 0.8721], ["O", 0.326, 0.9373, 0.7238], ["O", 0.1498, 0.9984, 0.613], ["N", 0.8918, 0.277, 0.7264], ["O", 0.484, 0.3413, 0.964], ["Al", 0.1261, 0.8414, 0.6046], ["Al", 0.441, 0.4343, 0.9293], ["Ga", 0.878, 0.7864, 0.927], ["O", 0.4878, 0.397, 0.488], ["N", 0.6063, 0.631, 0.5613], ["Ga", 0.1308, 0.5583, 0.4934], ["Ga", 0.8515, 0.3905, 0.502], ["O", 0.3462, 0.4256, 0.4402], ["O", 0.2482, 0.4846, 0.515], ["O", 0.7678, 0.9124, 0.9404], ["O", 0.7464, 0.0041, 0.5136], ["Al", 0.7843, 0.9014, 0.7106], ["N", 0.6309, 0.0241, 0.8592], ["Ga", 0.8711, 0.5368, 0.6451], ["O", 0.9699, 0.2911, 0.6314], ["O", 0.1479, 0.0843, 0.82], ["O", 0.9093, 0.46, 0.8473], ["Ga", 0.3757, 0.1621, 0.5469]]}, "definitions": "The barrier for holes is the channel's valence edge less the insulator's, and that for electrons is the insulator's conduction edge less the channel's. By our own rule, the glass's valence edge passes over one filled level for every 20 anions, which in oxides usually puts it 0.2 to 0.7 eV under the highest, and with nitrogen can put it further. Its conduction edge passes over up to as many empty levels that are spread over fewer than ten atoms.", "run_times": ["r²SCAN and HSE06 on the channel's crystal in our DFT code (8 atoms): 322 s on 16 vCPUs (Intel Xeon).", "melt, quench and vibrations of the glass with PET-MAD, 6 runs (129 atoms): 3,050 to 4,004 s each on 4 vCPUs (AMD EPYC).", "r²SCAN relaxation of the glass in our DFT code, 6 runs (129 atoms): 147 to 541 s each on 16 vCPUs (AMD EPYC, Intel Xeon).", "levels of the glass in our DFT code, once with HSE06 and twice with dielectric-dependent PBE0, 6 runs (129 atoms): 323 to 1,130 s each on 16 vCPUs (AMD EPYC, Intel Xeon).", "melt and quench of the insulator on the channel with PET-MAD, 10 runs (276 atoms): 1,274 to 2,020 s each on 16 vCPUs (AMD EPYC).", "r²SCAN relaxation of the stack in our DFT code, 10 runs (276 atoms): 225 to 588 s each on 16 vCPUs (AMD EPYC, Intel Xeon)."]}